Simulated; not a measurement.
{"formula": "LiCdCoF6", "space_group": "C2/c", "property": "relaxed structure and formation energy", "method": {"name": "r²SCAN+U (U = 2.3 eV on Co)", "program": "dft", "known_error": "On oxides and halides with a U in our tests, it missed measured formation enthalpies by 0.03 eV per atom and volumes by 1% on average. Its competing phases and elements may have used any of our builds. Put on one zero, their energies agreed within 0.13 meV per atom in nine of ten, but about one magnetic run in fifty ended in another state."}, "notes": ["A learned potential took the relaxation's first steps, and DFT finished it. No distortion of lower symmetry was looked for, except any that an order of spins or orbitals brings, so the crystal may be unstable against one.", "The hull is built from a list of measured and predicted phases of these elements, in the same method. Most of those were relaxed by a learned potential and then loosely by DFT, which in a few left the potential's cell as it was.", "The energies of the metals with a U, and of O₂, F₂ and Cl₂, each have a shift that is fitted to measured formation enthalpies.", "In our tests on fluorides of Cr and Co, the method favoured the metal's higher valence by about 0.2 eV per metal atom, which bears on the energy above the hull.", "A label such as F1 counts that element's sites, in the structure's order.", "The formation energy is relative to bcc Li, hcp Cd, Co's fitted energy and F₂'s fitted energy.", "In our tests on five chlorides and bromides, the gap in r²SCAN with a U was up to 1.5 eV too narrow. We have tested no fluoride, whose gap may be several eV too narrow.", "r²SCAN+U can choose the wrong magnetic order, or give one to a crystal that really has none.", "With a U, an order of the d orbitals can distort a crystal far more than it really does."], "caution": "Some of these results are doubtful; see the notes after them.", "values": {"formation_energy_eV_per_atom": -2.506, "energy_above_hull_meV_per_atom": 9, "band_gap_eV": 2.25, "gap_is_direct": false, "least_direct_gap_eV": 2.34, "density_g_per_cm3": 4.54, "volume_Å3_per_atom": 11.88, "magnetic_order": "antiferromagnetic", "kind_of_order_is_decided_in_this_method": true, "net_moment_μB_per_formula_unit": 0.0, "dimensions_of_bonding": 3, "is_polar": false, "nearest_neighbours_Å": {"Co–F": 1.9, "Li–F": 1.98, "Cd–F": 2.22}, "neighbours": {"Li": "6 F (2 at 1.98 and 4 at 2.01 Å) [LiF₆ octahedron, angles 81 to 94°]", "Cd": "6 F (2 at 2.22 and 4 at 2.25 Å) [CdF₆ octahedron]", "Co": "6 F (2 at 1.90, 2 at 1.91 and 2 at 1.94 Å) [CoF₆ octahedron, angles 85 to 94°]", "F1": "1 Co at 1.91 Å, 1 Li at 2.01 Å and 1 Cd at 2.25 Å", "F2": "1 Co at 1.90 Å, 1 Li at 2.01 Å and 1 Cd at 2.25 Å", "F3": "1 Co at 1.94 Å, 1 Li at 1.98 Å and 1 Cd at 2.22 Å"}, "shortest_distances_of_other_pairs_Å": {"Li–Co": 2.92, "Li–Cd": 3.75, "Cd–Co": 3.77}, "lowest_mixture_of_other_formulas": [{"formula": "LiCoF4", "space_group": "P2_1/c", "share_of_atoms": 0.667, "formation_energy_eV_per_atom": -2.517, "structure_is_from": "OQMD"}, {"formula": "CdF2", "space_group": "Fm-3m", "share_of_atoms": 0.333, "formation_energy_eV_per_atom": -2.509, "structure_is_from": "the Materials Project"}], "energy_above_that_mixture_meV_per_atom": 9}, "structure": {"cell": {"a": 5.112, "b": 8.707, "c": 9.604, "beta": 90.04}, "sites": [["Li", "4e", 0, 0.3305, 0.25], ["Cd", "4a", 0, 0, 0], ["Co", "4e", 0, 0.6662, 0.25], ["F", "8f", 0.1451, 0.4938, 0.8618], ["F", "8f", 0.1698, 0.1846, 0.8625], ["F", "8f", 0.1853, 0.1737, 0.3622]], "relaxed_in": "r²SCAN+U (U = 2.3 eV on Co)", "before_relaxation": {"source": "a calculated one from the Materials Project", "space_group": "P-31c", "cell": {"a": 5.1, "c": 9.637}, "sites": [["Li", "2c", "1/3", "2/3", 0.25], ["Cd", "2b", 0, 0, 0], ["Co", "2d", "2/3", "1/3", 0.25], ["F", "12i", 0.0239, 0.3717, 0.6403]]}}, "notes_on_the_results": {"notes": ["The crystal's relaxation began in space group P-31c with 18 atoms in the primitive cell, and didn't keep that symmetry.", "Through its 6 F, Li shares edges with 3 Co, and corners with 6 Cd. Through its 6 F, Cd shares corners with 6 Li and 6 Co. Through its 6 F, Co shares edges with 3 Li, and corners with 6 Cd.", "Another structure of this formula, one from the Materials Project in space group P-31c, is level with the crystal, and has nearly the same volume.", "Occupations of the d shells' natural orbitals, out of 1 for each spin, with U = 2.3 eV on Co: Co, majority 1.00 × 3, 0.99 × 2 and minority 1.00, 0.28, 0.24, 0.11, 0.10.", "The electrons with a U may settle in several states, and this is the lowest that a search found in this cell. The orbitals with a U have less symmetry than the starting structure, and the atoms were free to follow.", "The band gap is indirect, from the zone-boundary point k = (0, 0, 0.5) to the zone-boundary point k = (0, 1, 0). The least direct gap lies at the zone-boundary point k = (0, 0, 0.5). Here k is in the reciprocal axes of the conventional cell."]}, "run_times": {"relaxation_and_ground_state": ["r²SCAN+U single point, 2 runs (18 atoms, 48 k-points, spin-polarised): 20 to 26 s each on 4 vCPUs (AMD EPYC).", "r²SCAN+U search for the lowest filling of the orbitals, 3 runs (18 atoms, spin-polarised, light settings): from 16 s (16 k-points) to 7.6 min (18 k-points) on 4 vCPUs (AMD EPYC), summing to 12 min.", "r²SCAN+U single point, 21 runs (18 atoms): from 5 s (32 k-points, light settings) to 48 s (108 k-points, spin-polarised, light settings) on 4 vCPUs (AMD EPYC), summing to 9.2 min.", "r²SCAN+U single point, 6 runs (36 atoms, spin-polarised, light settings): from 15 s (54 k-points) to 25 s (72 k-points) on 16 vCPUs (AMD EPYC), summing to 1.9 min.", "r²SCAN+U relaxation (18 atoms, 48 k-points, 6 steps): 12 s on 4 vCPUs (AMD EPYC).", "r²SCAN+U relaxation, 6 runs (18 atoms, spin-polarised): from 16 s (48 k-points, 8 steps) to 34 s (180 k-points, 2 steps) on 16 vCPUs (AMD EPYC), summing to 2.3 min.", "r²SCAN+U single point with band energies, 2 runs (18 atoms, 180 k-points, spin-polarised): 23 s (bands at 10 k-points) and 36 s (bands at 79 k-points) on 16 vCPUs (AMD EPYC).", "Together these used 2.8 vCPU-hours."]}}